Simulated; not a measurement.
{"formula": "Ga(NH3)3F3", "space_group": "P2_1/c", "property": "band gap", "method": {"name": "HSE06, without phonons or spin–orbit coupling, but for the values that name the coupling", "program": "dft", "known_error": "In our tests on crystals of molecules or rare-gas atoms, HSE06's gap was 2 to 4.6 eV narrower than our G₀W₀'s and 3.8 narrower than one measured band gap, though 0.3 above one edge of absorption."}, "notes": ["Coordinates of k are in the reciprocal axes of the conventional cell."], "structure": {"cell": {"a": 8.401, "b": 7.222, "c": 8.062, "beta": 90.67}, "sites": [["Ga", "2a", 0, 0, 0], ["Ga", "2d", 0.5, 0, 0.5], ["N", "4e", 0.0666, 0.2268, 0.5085], ["N", "4e", 0.2211, 0.5717, 0.4158], ["N", "4e", 0.4161, 0.5255, 0.7636], ["H", "4e", 0.0105, 0.1578, 0.6022], ["H", "4e", 0.0419, 0.1569, 0.401], ["H", "4e", 0.186, 0.2095, 0.5285], ["H", "4e", 0.2274, 0.5884, 0.2897], ["H", "4e", 0.2573, 0.6927, 0.4712], ["H", "4e", 0.2946, 0.541, 0.7632], ["H", "4e", 0.3021, 0.0283, 0.946], ["H", "4e", 0.4374, 0.0889, 0.1923], ["H", "4e", 0.4621, 0.6343, 0.699], ["F", "4e", 0.0778, 0.5293, 0.7251], ["F", "4e", 0.3017, 0.5912, 0.0778], ["F", "4e", 0.4204, 0.2502, 0.5036]], "relaxed_in": "r²SCAN+rVV10", "starting_structure": "a calculated one from the Materials Project"}, "values": {"band_gap_eV": 7.02, "gap_type": "indirect", "valence_top_at": "zone-boundary point k = (0, 0.5, 0.5)", "conduction_bottom_at": "Γ", "least_direct_gap_eV": 7.06, "least_direct_gap_at": "Γ", "band_gap_with_spin_orbit_eV": 7.02}, "ground_state": {"method": "r²SCAN+rVV10", "program": "dft", "energy_above_hull_meV_per_atom": 0, "band_gap_eV": 5.77, "magnetic_order": "none"}, "notes_on_the_results": {"notes": ["Spin–orbit coupling doesn't change the gap in r²SCAN on this structure, and so is taken not to change HSE06's."]}, "run_times": {"this_property": ["HSE06 single point with band energies (64 atoms, 12 k-points, bands at 6 k-points): 19 s on 16 vCPUs (Intel Xeon 6975P-C).", "r²SCAN single point, 2 runs (64 atoms): 13 s (24 k-points) and 37 s (90 k-points) on 4 vCPUs (Intel Xeon 6975P-C).", "r²SCAN single point with band energies, 2 runs (64 atoms, 24 k-points): 10 s (bands at 36 k-points) and 12 s (bands at 70 k-points) on 16 vCPUs (AMD EPYC).", "r²SCAN+SOC single point with band energies (64 atoms, 24 k-points, with a search for the band edges over many further k-points): 27 s on 16 vCPUs (AMD EPYC).", "Together these used 21 vCPU-minutes.", "Of these, the runs added for a study of the band edges with spin–orbit coupling (methods run: r²SCAN, r²SCAN+SOC) used 16 vCPU-minutes.", "A calculation may also rest on runs that weren't added for it."]}}